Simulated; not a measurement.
{"formula": "MgCo4Si6", "space_group": "I-42m", "property": "relaxed structure and formation energy", "method": {"name": "r²SCAN", "program": "dft", "known_error": "On alloys and other crystals with few anions or none in our tests, it missed measured formation enthalpies by 0.05 eV per atom and volumes by 1.5% on average. Its competing phases and elements may have used any of our builds. Put on one zero, their energies agreed within 0.13 meV per atom in nine of ten, but about one magnetic run in fifty ended in another state."}, "notes": ["A learned potential took the relaxation's first steps, and DFT finished it. No distortion of lower symmetry was looked for, except any that an order of spins or orbitals brings, so the crystal may be unstable against one.", "The hull is built from a list of measured and predicted phases of these elements, in the same method. Most of those were relaxed by a learned potential and then loosely by DFT, which in a few left the potential's cell as it was.", "In our tests the cohesive energies of 22 transition metals missed by 0.4 eV per atom on average, and a compound carries its elements' errors in proportion.", "The states at the Fermi level are averaged over about 0.1 eV.", "A label such as Si1 counts that element's sites, in the structure's order.", "The formation energy is relative to hcp Mg, ferromagnetic fcc Co (lower in r²SCAN than its usual form) and diamond Si.", "Our list of phases has no other structure of this formula, so none was compared.", "r²SCAN puts the magnetic metals Cr, Fe and Co too low in energy beside many of their compounds, so one that has been made can seem unstable, most of all where that element is among its competing phases. In our tests, the formation energies of CoSb, Co₂P, Zr₂Co, HfCo₂, FeGe, FeSi and Cr₃Si lay about 0.1 to 0.2 eV per atom above measured ones, but those of Pt's alloys with Cr or Fe (CrPt₃, FePt, FePt₃ and Fe₃Pt) lay about as far below."], "values": {"formation_energy_eV_per_atom": -0.328, "energy_above_hull_meV_per_atom": 81, "cohesive_energy_eV_per_atom": 4.75, "band_gap_eV": 0.0, "states_at_fermi_level_per_eV_per_atom": 0.18, "unenhanced_sommerfeld_coefficient_mJ_per_K2_per_mol_of_atoms": 0.43, "density_g_per_cm3": 4.95, "volume_Å3_per_atom": 13.07, "magnetic_order": "none", "dimensions_of_bonding": 3, "is_polar": false, "nearest_neighbours_Å": {"Co–Si": 2.2, "Mg–Co": 2.73}, "neighbours": {"Mg": "4 Co at 2.73 Å and 12 Si (4 at 2.84, 4 at 2.94 and 4 at 3.24 Å)", "Co": "6 Si at 2.20 to 2.36 Å, 2 Co at 2.53 Å and 1 Mg at 2.73 Å", "Si1": "4 Co at 2.26 Å, 4 Si at 2.76 Å and 2 Mg at 2.94 Å", "Si2": "4 Co (1 at 2.20, 2 at 2.29 and 1 at 2.36 Å), 7 Si (2 at 2.76, 1 at 2.79 and 4 at 3.20 Å) and 2 Mg at 2.84 and 3.24 Å"}, "lowest_mixture_of_other_formulas": [{"formula": "CoSi", "space_group": "P2_13", "share_of_atoms": 0.455, "formation_energy_eV_per_atom": -0.479, "structure_is_from": "the Materials Project"}, {"formula": "CoSi2", "space_group": "Fm-3m", "share_of_atoms": 0.409, "formation_energy_eV_per_atom": -0.401, "structure_is_from": "the Materials Project"}, {"formula": "Mg2Si", "space_group": "Fm-3m", "share_of_atoms": 0.136, "formation_energy_eV_per_atom": -0.204, "structure_is_from": "the Materials Project"}], "energy_above_that_mixture_meV_per_atom": 81}, "structure": {"cell": {"a": 5.88, "c": 8.314}, "sites": [["Mg", "2a", 0, 0, 0], ["Co", "8i", 0.1817, 0.1817, 0.419], ["Si", "4c", 0, 0.5, 0], ["Si", "8i", 0.1675, 0.1675, 0.7022]], "relaxed_in": "r²SCAN", "before_relaxation": {"source": "a calculated one from the Alexandria database", "space_group": "I-42m", "cell": {"a": 5.929, "c": 8.386}, "sites": [["Mg", "2a", 0, 0, 0], ["Co", "8i", 0.1817, 0.1817, 0.4192], ["Si", "4c", 0, 0.5, 0], ["Si", "8i", 0.1681, 0.1681, 0.703]]}}, "notes_on_the_results": {"notes": ["The relaxed crystal is itself among the listed phases, one built by analogy with a form of MgCo₄Ge₆.", "No lower state came from starting with parallel or opposed spins."]}, "run_times": {"relaxation_and_ground_state": ["The learned potential PET-OMat, first guess at the structure, which DFT may not use (11 atoms): 9 s on 4 vCPUs (AMD EPYC).", "r²SCAN single point, 8 runs: from 7 s (11 atoms, 6×6×6 k-mesh, light settings) to 23 s (22 atoms, 108 k-points, spin-polarised, light settings) on 4 vCPUs (AMD EPYC), summing to 2.0 min.", "r²SCAN single point, 2 runs (spin-polarised, light settings): 10 s (11 atoms, 6×6×6 k-mesh) and 15 s (22 atoms, 108 k-points) on 16 vCPUs (AMD EPYC).", "r²SCAN relaxation (11 atoms, 7×7×7 k-mesh, 5 steps): 10 s on 16 vCPUs (AMD EPYC).", "r²SCAN single point with band energies (11 atoms, 7×7×7 k-mesh, bands at 145 k-points): 8 s on 16 vCPUs (AMD EPYC).", "Together these used 20 vCPU-minutes."]}}